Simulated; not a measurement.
{"formula": "Hf3Ni20B6", "space_group": "Fm-3m", "property": "a calculation that gave no result", "of": {"calculation": "the vibrations' shifts with pressure"}, "method": {"name": "the vibrations' shifts with pressure, for the crystal as relaxed in r²SCAN", "program": "dft"}, "structure": {"cell": {"a": 10.573}, "sites": [["Hf", "4a", 0, 0, 0], ["Hf", "8c", 0.25, 0.25, 0.25], ["Ni", "32f", 0.386, 0.386, 0.386], ["Ni", "48h", 0, 0.1724, 0.1724], ["B", "24e", 0.2671, 0, 0]], "relaxed_in": "r²SCAN", "starting_structure": "a calculated one from the Materials Project"}, "ground_state": {"method": "r²SCAN", "program": "dft", "energy_above_hull_meV_per_atom": 0, "magnetic_order": "none"}, "notes_on_the_results": {"notes": ["It was stopped before it finished."]}, "run_times": {"this_calculation": ["r²SCAN relaxation in a fixed cell, 3 runs (29 atoms, 7×7×7 k-mesh): from 17 s to 26 s (both of those: 3 steps) on 16 vCPUs (AMD EPYC), summing to 61 s.", "r²SCAN DFPT Γ-point phonons with their ground state, unfinished (29 atoms, 7×7×7 k-mesh): 5.0 h on 16 vCPUs (Intel Xeon).", "Together these used 80 vCPU-hours."]}}